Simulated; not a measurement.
{"formula": "CdSe", "space_group": "P6_3mc", "property": "second-order optical susceptibility", "method": {"name": "r²SCAN perturbation theory to third order, for the electrons at low frequency with the ions held, on the structure from r²SCAN+rVV10", "program": "The DFT code, with our own scripts for the figures over directions", "known_error": "In our tests on CdTe, ZnGeP₂, GaAs and ZnO, whose gaps in r²SCAN are under 1.5 eV, the largest entries were 1.2, 1.2, 1.35 and 3.2 times those measured with infrared light (ZnO's by Zu et al., arXiv:2304.14532), and a smaller entry was far rougher."}, "notes": ["The response has local fields but no excitons, and keeps r²SCAN's own gap, which is about 1.1 eV on its k-mesh, though a mesh can miss the band edges.", "d is half of χ⁽²⁾, in Voigt's notation with x along a and z along c. Symmetry, and Kleinman's at low frequency, gives the entries that aren't listed, and all change sign in the inverted crystal.", "A powder's d is Kurtz and Perry's root mean square over orientations, which ignores phase matching. The largest d is a size, without its sign.", "Miller's ratio is the powder's d over the cube of the mean linear susceptibility."], "caution": "Some of these results are doubtful; see the notes after them.", "structure": {"cell": {"a": 4.317, "c": 7.041}, "sites": [["Cd", "2b", "1/3", "2/3", 0], ["Se", "2b", "1/3", "2/3", 0.3759]], "relaxed_in": "r²SCAN+rVV10", "starting_structure": "a measured one from the Crystallography Open Database"}, "values": {"powder_d_pm_per_V": 16.3, "largest_d_with_pump_and_harmonic_polarised_alike_pm_per_V": 31.5, "light_polarised_for_that_d": "along c", "d_pm_per_V": {"d33": 31.5, "d31": -14.4}, "refractive_indices_for_light_polarised": {"across c": 2.517, "along c": 2.536}, "miller_ratio_pm_per_V": 0.106}, "measured": ["Measured: refractive index 2.6448 (at 800 nm, in the basal plane, 295 K, minimum deviation).", "Measured: refractive index 2.54 (at 1150 nm, along c).", "Measured: refractive index 2.452 (hexagonal, single crystal, at 3390 nm, in the basal plane).", "Measured: refractive index 2.5 (wurtzite, along c, 298 K, average between LO phonon and gap (n infinity)).", "Measured: refractive index 2.452 (hexagonal, 6mm, single crystal, at 10000 nm, along c)."], "ground_state": {"method": "r²SCAN+rVV10", "program": "dft", "energy_above_hull_meV_per_atom": 0, "magnetic_order": "none"}, "notes_on_the_results": {"notes": ["The k-points, the basis and the real-space grids leave an error of up to about 33% of the largest entry of χ⁽²⁾. That is the program's own bound, whose part from the k-points was 2 to 25 times the true error in our tests.", "The remaining notes are on the crystal's structure and ground state.", "At its size, the gap in r²SCAN+rVV10 is typically 20 to 40% too narrow, by our tests, and can be under half the real one."]}, "run_times": {"this_property": ["r²SCAN DFPT Raman tensors and χ⁽²⁾ with their ground state, 3 runs (4 atoms): from 4.3 min (144 k-points, 600-point k-mesh for the field's response in a reduced basis) to 12 min (600 k-points, 1,568-point k-mesh for the field's response in a reduced basis) on 16 vCPUs (Intel Xeon), summing to 28 min."]}}